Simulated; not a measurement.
{"formula": "GeSe", "space_group": "Imm2", "property": "band gap", "method": {"name": "HSE06, without phonons or spin–orbit coupling, but for the values that name the coupling", "program": "dft", "known_error": "In our tests on 27 semiconductors to which it gave under 1 eV, HSE06 missed the measured gap by 0.2 eV on average."}, "notes": ["HSE06's band edges were sought on its k-mesh, at points where the ground state's bands lie at or near their edges, and where its own levels pointed to a narrower gap. So a place that symmetry doesn't fix is usually taken from those bands, and is only rough.", "In our tests on 16 gaps under 4 eV, HSE06 with the coupling was 0.2 eV narrower than measured on average, and it can be 1 eV narrower in an ionic crystal.", "Coordinates of k are in the reciprocal axes of the conventional cell."], "caution": "The crystal's structure or ground state is in some doubt; see the notes after the results.", "values": {"band_gap_eV": 0.99, "gap_type": "indirect", "valence_top_at": "near k = (0, 0.54, 0.36)", "conduction_bottom_at": "zone-boundary point k = (0.5, 0.5, 0)", "least_direct_gap_eV": 1.53, "least_direct_gap_at": "near k = (0, 0.54, 0.33)", "band_gap_with_spin_orbit_eV": 0.93}, "measured": ["Measured on GeSe (orthorhombic): band gap 1.2 eV (approximate value).", "Measured on GeSe (Pnma): band gap 1.13 eV (single crystal, room-temperature absorption).", "Measured on GeSe (orthorhombic, Pnma): band gap 1.14 eV (single crystal).", "Measured on GeSe (Pnma): smallest direct gap 1.15 eV (single crystal, room-temperature absorption)."], "structure": {"cell": {"a": 3.716, "b": 14.071, "c": 5.819}, "sites": [["Ge", "2a", 0, 0, 0], ["Ge", "4d", 0, 0.1738, 0.4941], ["Se", "2b", 0, 0.5, 0.7948], ["Se", "4d", 0, 0.2023, 0.0591]], "relaxed_in": "r²SCAN+rVV10", "starting_structure": "a calculated one from the Alexandria database"}, "ground_state": {"method": "r²SCAN+rVV10", "program": "dft", "energy_above_hull_meV_per_atom": 105, "band_gap_eV": 0.67, "magnetic_order": "none"}, "notes_on_the_results": {"notes": ["The gap with spin–orbit coupling is HSE06's, less the 0.06 eV that the coupling takes from the gap in r²SCAN on this structure.", "The remaining notes are on the crystal's structure and ground state.", "The crystal lies 105 meV per atom above another structure of this formula, one from Alexandria in space group R-3m, whose strongest bonds, judged by their lengths, form layers.", "Another structure of this formula, a measured one (COD 1528768) in space group Pnma, whose strongest bonds, judged by their lengths, form layers, lies 76 meV per atom below the crystal."]}, "run_times": {"this_property": ["HSE06 single point with band energies (6 atoms, 135 k-points, bands at 9 k-points): 72 s on 16 vCPUs (Intel Xeon).", "r²SCAN single point, 2 runs (6 atoms): 12 s (60 k-points) and 29 s (320 k-points) on 4 vCPUs (Intel Xeon).", "r²SCAN single point with band energies, 4 runs (6 atoms, 200 k-points): from 16 s (bands at 10 k-points) to 47 s (bands at 142 k-points) on 4 vCPUs (Intel Xeon), summing to 1.7 min.", "r²SCAN+SOC single point with band energies (6 atoms, 96 k-points, with a search for the band edges over many further k-points): 28 s on 16 vCPUs (Intel Xeon).", "Together these used 36 vCPU-minutes.", "Of these, the runs added for a study of the band edges with spin–orbit coupling (methods run: r²SCAN, r²SCAN+SOC) used 17 vCPU-minutes.", "A calculation may also rest on runs that weren't added for it."]}}